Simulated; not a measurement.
{"material": "amorphous Hf₀.₆Sc₀.₄O₁.₃₁N₀.₃₃ on 4H-SiC", "family": "amorphous insulators on GaN and silicon carbide", "design": {"channel": "4H-SiC", "host": "Hf", "guest": "Sc", "share": 0.4, "nitrogen": 0.2}, "what": "one periodic stack of amorphous Hf₀.₆Sc₀.₄O₁.₃₁N₀.₃₃ and 4H-SiC(0001), with two interfaces", "formula": "Hf23Sc15C120H24N15O58Si120", "method": "Quenched from the melt with the learned potential PET-MAD, and partly relaxed in r²SCAN with the channel's inner planes held. The barriers use this stack's line-up, HSE06 edges for the channel, and dielectric-dependent PBE0 edges for the vibrating glass. The channel is two mirrored halves, whose backs are capped with hydrogen and face each other across a gap.", "check_against_measurements": {"summary": "Barriers for holes were compared with 18 photoemission values from three groups, mostly of simple oxides on GaN. A change of insulator within one group's values was 0.63 eV off, against 1.03 eV for predicting no change, but among the metal oxides alone it was hardly better than predicting no change. Barriers for electrons failed the same check (1.6 eV off, no better than no change), and oxynitrides, the interface's own dipole and the other properties are unchecked.", "properties": {"barrier for holes": {"bar": "missed, with an error in a change of 0.63 eV, where 0.5 was allowed and predicting no change gives 1.03", "least_change_taken_as_resolved": "0.65 eV"}}, "failed": {"barrier for electrons": "an error in a change of 1.63 eV, against a bar of 0.50 and 1.60 for predicting no change"}}, "known_limit": "Against 12 measured cases on GaN and SiC, ten of this method's conduction edges were within about 0.8 eV, as often high as low. MgO's was about 3 eV too low, and that of an oxide of Al and Ti 1.5 eV too high. So a change in the barrier for electrons between insulators was no better than predicting none.", "caveats": ["By our own rule, a cell is partly crystallised if its cations' strongest Bragg peak is over half a perfect crystal's. Glassy ones have 0.15 to 0.4 of it, and some lie between.", "The hybrid's gaps of these glasses can miss those of real films by about 2 eV either way. Silica's is 9.9 eV against a measured 8.9 (Afanas'ev and Stesmans, 2000), and MgO's barriers on GaN are 2.3 eV for holes and 0.1 for electrons, against a measured 1.2 and 2.8 (Supardan and colleagues, 2019)."], "against_photoemission": "This very pair wasn't compared. In the check's HfO₂ on 4H-SiC, the insulator's conduction edge over the channel's valence edge is 0.23 eV above one group's measured value, and the barrier for holes is 0.57 eV above one group's measured value. Nitrogen moves the valence edge, and this design may miss by another amount.", "quench_ps": 13.8, "partly_crystallised": false, "strongest_bragg_peak_of_the_cations": 0.489, "barriers_ev": {"electrons": 0.315, "holes": 1.13}, "r2scan_gap_at_one_k_point_ev": 2.628, "largest_force_left_ev_angstrom": 0.034, "structure_from_learned_potential": {"lattice_angstrom": [[9.228, 5.328, 0.0], [-9.228, 5.328, 0.0], [0.0, 0.0, 43.669]], "sites_fractional": [["Si", 0.9984, 0.4988, 0.6268], ["Si", 0.1625, 0.8305, 0.6302], ["Si", 0.0001, 0.0013, 0.6283], ["Si", 0.1656, 0.3343, 0.6271], ["Si", 0.3326, 0.6645, 0.6263], ["Si", 0.3312, 0.167, 0.6288], ["Si", 0.5, 0.5009, 0.6289], ["Si", 0.6645, 0.8312, 0.627], ["Si", 0.5015, 0.9985, 0.627], ["Si", 0.6657, 0.3318, 0.6285], ["Si", 0.83, 0.6654, 0.6266], ["Si", 0.8321, 0.1651, 0.6271], ["C", 0.1654, 0.6662, 0.6135], ["C", 0.3316, 0.9986, 0.6151], ["C", 0.1662, 0.1664, 0.6131], ["C", 0.3345, 0.4996, 0.613], ["C", 0.4992, 0.8317, 0.6125], ["C", 0.4989, 0.3333, 0.6143], ["C", 0.6646, 0.6655, 0.6132], ["C", 0.832, 0.9986, 0.6136], ["C", 0.6664, 0.1663, 0.6132], ["C", 0.8317, 0.4992, 0.6132], ["C", 0.9986, 0.8329, 0.6141], ["C", 0.9974, 0.3322, 0.6129], ["Si", 0.1663, 0.6669, 0.5701], ["Si", 0.3326, 0.9997, 0.5707], ["Si", 0.1669, 0.1666, 0.5701], ["Si", 0.3339, 0.4998, 0.5699], ["Si", 0.4999, 0.833, 0.5695], ["Si", 0.4994, 0.3333, 0.5705], ["Si", 0.666, 0.6663, 0.5698], ["Si", 0.8333, 0.9998, 0.57], ["Si", 0.6666, 0.1668, 0.5699], ["Si", 0.8329, 0.4998, 0.5699], ["Si", 0.0001, 0.8335, 0.5704], ["Si", 0.9994, 0.3331, 0.5697], ["C", 0.1667, 0.5, 0.5556], ["C", 0.3333, 0.8333, 0.5556], ["C", 0.1667, 1.0, 0.5556], ["C", 0.3333, 0.3333, 0.5556], ["C", 0.5, 0.6667, 0.5556], ["C", 0.5, 0.1667, 0.5556], ["C", 0.6667, 0.5, 0.5556], ["C", 0.8333, 0.8333, 0.5556], ["C", 0.6667, 1.0, 0.5556], ["C", 0.8333, 0.3333, 0.5556], ["C", 0.0, 0.6667, 0.5556], ["C", 0.0, 0.1667, 0.5556], ["Si", 0.1667, 0.5, 0.5122], ["Si", 0.3333, 0.8333, 0.5122], ["Si", 0.1667, 1.0, 0.5122], ["Si", 0.3333, 0.3333, 0.5122], ["Si", 0.5, 0.6667, 0.5122], ["Si", 0.5, 0.1667, 0.5122], ["Si", 0.6667, 0.5, 0.5122], ["Si", 0.8333, 0.8333, 0.5122], ["Si", 0.6667, 1.0, 0.5122], ["Si", 0.8333, 0.3333, 0.5122], ["Si", 0.0, 0.6667, 0.5122], ["Si", 0.0, 0.1667, 0.5122], ["C", 0.1667, 0.6667, 0.4978], ["C", 0.3333, 0.0, 0.4978], ["C", 0.1667, 0.1667, 0.4978], ["C", 0.3333, 0.5, 0.4978], ["C", 0.5, 0.8333, 0.4978], ["C", 0.5, 0.3333, 0.4978], ["C", 0.6667, 0.6667, 0.4978], ["C", 0.8333, 0.0, 0.4978], ["C", 0.6667, 0.1667, 0.4978], ["C", 0.8333, 0.5, 0.4978], ["C", 0.0, 0.8333, 0.4978], ["C", 0.0, 0.3333, 0.4978], ["Si", 0.1667, 0.6667, 0.4546], ["Si", 0.3333, 0.0, 0.4546], ["Si", 0.1667, 0.1667, 0.4546], ["Si", 0.3333, 0.5, 0.4546], ["Si", 0.5, 0.8333, 0.4546], ["Si", 0.5, 0.3333, 0.4546], ["Si", 0.6667, 0.6667, 0.4546], ["Si", 0.8333, 0.0, 0.4546], ["Si", 0.6667, 0.1667, 0.4546], ["Si", 0.8333, 0.5, 0.4546], ["Si", 0.0, 0.8333, 0.4546], ["Si", 0.0, 0.3333, 0.4546], ["C", 1.0, 0.5, 0.4403], ["C", 0.1667, 0.8333, 0.4403], ["C", 0.0, 0.0, 0.4403], ["C", 0.1667, 0.3333, 0.4403], ["C", 0.3333, 0.6667, 0.4403], ["C", 0.3333, 0.1667, 0.4403], ["C", 0.5, 0.5, 0.4403], ["C", 0.6667, 0.8333, 0.4403], ["C", 0.5, 1.0, 0.4403], ["C", 0.6667, 0.3333, 0.4403], ["C", 0.8333, 0.6667, 0.4403], ["C", 0.8333, 0.1667, 0.4403], ["Si", 1.0, 0.5, 0.3969], ["Si", 0.1667, 0.8333, 0.3969], ["Si", 0.0, 0.0, 0.3969], ["Si", 0.1667, 0.3333, 0.3969], ["Si", 0.3333, 0.6667, 0.3969], ["Si", 0.3333, 0.1667, 0.3969], ["Si", 0.5, 0.5, 0.3969], ["Si", 0.6667, 0.8333, 0.3969], ["Si", 0.5, 1.0, 0.3969], ["Si", 0.6667, 0.3333, 0.3969], ["Si", 0.8333, 0.6667, 0.3969], ["Si", 0.8333, 0.1667, 0.3969], ["C", 0.1667, 0.6667, 0.3825], ["C", 0.3333, 0.0, 0.3825], ["C", 0.1667, 0.1667, 0.3825], ["C", 0.3333, 0.5, 0.3825], ["C", 0.5, 0.8333, 0.3825], ["C", 0.5, 0.3333, 0.3825], ["C", 0.6667, 0.6667, 0.3825], ["C", 0.8333, 0.0, 0.3825], ["C", 0.6667, 0.1667, 0.3825], ["C", 0.8333, 0.5, 0.3825], ["C", 0.0, 0.8333, 0.3825], ["C", 0.0, 0.3333, 0.3825], ["H", 0.1667, 0.6667, 0.358], ["H", 0.3333, 0.0, 0.358], ["H", 0.1667, 0.1667, 0.358], ["H", 0.3333, 0.5, 0.358], ["H", 0.5, 0.8333, 0.358], ["H", 0.5, 0.3333, 0.358], ["H", 0.6667, 0.6667, 0.358], ["H", 0.8333, 0.0, 0.358], ["H", 0.6667, 0.1667, 0.358], ["H", 0.8333, 0.5, 0.358], ["H", 0.0, 0.8333, 0.358], ["H", 0.0, 0.3333, 0.358], ["Si", 0.9989, 0.5071, 0.9992], ["Si", 0.1659, 0.8399, 0.9989], ["Si", 0.9951, 0.0038, 0.9991], ["Si", 0.1609, 0.3373, 0.9997], ["Si", 0.3333, 0.6747, 0.9988], ["Si", 0.3339, 0.1756, 0.0006], ["Si", 0.4962, 0.504, 0.0001], ["Si", 0.6635, 0.8316, 1.0], ["Si", 0.5008, 0.0096, 0.001], ["Si", 0.6676, 0.3402, 0.0013], ["Si", 0.832, 0.67, 0.9991], ["Si", 0.8298, 0.1704, 0.0004], ["C", 0.1659, 0.672, 0.0135], ["C", 0.3318, 0.006, 0.0144], ["C", 0.1637, 0.1706, 0.0138], ["C", 0.3299, 0.5045, 0.0136], ["C", 0.5001, 0.8389, 0.0139], ["C", 0.4992, 0.3394, 0.0148], ["C", 0.6652, 0.6673, 0.0143], ["C", 0.8293, 0.0021, 0.0139], ["C", 0.6666, 0.1723, 0.0153], ["C", 0.8348, 0.5066, 0.0145], ["C", 0.9977, 0.8373, 0.0135], ["C", 0.9964, 0.3382, 0.014], ["Si", 0.1665, 0.6675, 0.0572], ["Si", 0.3328, 0.0008, 0.0576], ["Si", 0.166, 0.1671, 0.0574], ["Si", 0.3326, 0.5009, 0.0573], ["Si", 0.5, 0.8342, 0.0574], ["Si", 0.4997, 0.3344, 0.0579], ["Si", 0.6667, 0.6665, 0.0576], ["Si", 0.8326, 0.0002, 0.0574], ["Si", 0.6668, 0.1674, 0.0581], ["Si", 0.8341, 0.5016, 0.0577], ["Si", 0.9996, 0.8339, 0.0571], ["Si", 0.9994, 0.3344, 0.0575], ["C", 0.1667, 0.5, 0.0719], ["C", 0.3333, 0.8333, 0.0719], ["C", 0.1667, 1.0, 0.0719], ["C", 0.3333, 0.3333, 0.0719], ["C", 0.5, 0.6667, 0.0719], ["C", 0.5, 0.1667, 0.0719], ["C", 0.6667, 0.5, 0.0719], ["C", 0.8333, 0.8333, 0.0719], ["C", 0.6667, 1.0, 0.0719], ["C", 0.8333, 0.3333, 0.0719], ["C", 0.0, 0.6667, 0.0719], ["C", 0.0, 0.1667, 0.0719], ["Si", 0.1667, 0.5, 0.1153], ["Si", 0.3333, 0.8333, 0.1153], ["Si", 0.1667, 1.0, 0.1153], ["Si", 0.3333, 0.3333, 0.1153], ["Si", 0.5, 0.6667, 0.1153], ["Si", 0.5, 0.1667, 0.1153], ["Si", 0.6667, 0.5, 0.1153], ["Si", 0.8333, 0.8333, 0.1153], ["Si", 0.6667, 1.0, 0.1153], ["Si", 0.8333, 0.3333, 0.1153], ["Si", 0.0, 0.6667, 0.1153], ["Si", 0.0, 0.1667, 0.1153], ["C", 0.1667, 0.6667, 0.1298], ["C", 0.3333, 0.0, 0.1298], ["C", 0.1667, 0.1667, 0.1298], ["C", 0.3333, 0.5, 0.1298], ["C", 0.5, 0.8333, 0.1298], ["C", 0.5, 0.3333, 0.1298], ["C", 0.6667, 0.6667, 0.1298], ["C", 0.8333, 0.0, 0.1298], ["C", 0.6667, 0.1667, 0.1298], ["C", 0.8333, 0.5, 0.1298], ["C", 0.0, 0.8333, 0.1298], ["C", 0.0, 0.3333, 0.1298], ["Si", 0.1667, 0.6667, 0.173], ["Si", 0.3333, 0.0, 0.173], ["Si", 0.1667, 0.1667, 0.173], ["Si", 0.3333, 0.5, 0.173], ["Si", 0.5, 0.8333, 0.173], ["Si", 0.5, 0.3333, 0.173], ["Si", 0.6667, 0.6667, 0.173], ["Si", 0.8333, 0.0, 0.173], ["Si", 0.6667, 0.1667, 0.173], ["Si", 0.8333, 0.5, 0.173], ["Si", 0.0, 0.8333, 0.173], ["Si", 0.0, 0.3333, 0.173], ["C", 1.0, 0.5, 0.1873], ["C", 0.1667, 0.8333, 0.1873], ["C", 0.0, 0.0, 0.1873], ["C", 0.1667, 0.3333, 0.1873], ["C", 0.3333, 0.6667, 0.1873], ["C", 0.3333, 0.1667, 0.1873], ["C", 0.5, 0.5, 0.1873], ["C", 0.6667, 0.8333, 0.1873], ["C", 0.5, 1.0, 0.1873], ["C", 0.6667, 0.3333, 0.1873], ["C", 0.8333, 0.6667, 0.1873], ["C", 0.8333, 0.1667, 0.1873], ["Si", 1.0, 0.5, 0.2306], ["Si", 0.1667, 0.8333, 0.2306], ["Si", 0.0, 0.0, 0.2306], ["Si", 0.1667, 0.3333, 0.2306], ["Si", 0.3333, 0.6667, 0.2306], ["Si", 0.3333, 0.1667, 0.2306], ["Si", 0.5, 0.5, 0.2306], ["Si", 0.6667, 0.8333, 0.2306], ["Si", 0.5, 1.0, 0.2306], ["Si", 0.6667, 0.3333, 0.2306], ["Si", 0.8333, 0.6667, 0.2306], ["Si", 0.8333, 0.1667, 0.2306], ["C", 0.1667, 0.6667, 0.2451], ["C", 0.3333, 0.0, 0.2451], ["C", 0.1667, 0.1667, 0.2451], ["C", 0.3333, 0.5, 0.2451], ["C", 0.5, 0.8333, 0.2451], ["C", 0.5, 0.3333, 0.2451], ["C", 0.6667, 0.6667, 0.2451], ["C", 0.8333, 0.0, 0.2451], ["C", 0.6667, 0.1667, 0.2451], ["C", 0.8333, 0.5, 0.2451], ["C", 0.0, 0.8333, 0.2451], ["C", 0.0, 0.3333, 0.2451], ["H", 0.1667, 0.6667, 0.2696], ["H", 0.3333, 0.0, 0.2696], ["H", 0.1667, 0.1667, 0.2696], ["H", 0.3333, 0.5, 0.2696], ["H", 0.5, 0.8333, 0.2696], ["H", 0.5, 0.3333, 0.2696], ["H", 0.6667, 0.6667, 0.2696], ["H", 0.8333, 0.0, 0.2696], ["H", 0.6667, 0.1667, 0.2696], ["H", 0.8333, 0.5, 0.2696], ["H", 0.0, 0.8333, 0.2696], ["H", 0.0, 0.3333, 0.2696], ["O", 0.7664, 0.1688, 0.7239], ["O", 0.8289, 0.1704, 0.9624], ["Hf", 0.4137, 0.7419, 0.7524], ["Sc", 0.0691, 0.7262, 0.8104], ["Hf", 0.2914, 0.5055, 0.6984], ["O", 0.6105, 0.4821, 0.8468], ["Sc", 0.7354, 0.935, 0.807], ["O", 0.1404, 0.4098, 0.9062], ["Sc", 0.7408, 0.1514, 0.8697], ["Hf", 0.0088, 0.6821, 0.9296], ["Hf", 0.7374, 0.4399, 0.8831], ["Hf", 0.934, 0.33, 0.6982], ["O", 0.2436, 0.6593, 0.7204], ["O", 0.0798, 0.0748, 0.7327], ["N", 0.5586, 0.911, 0.783], ["O", 0.5548, 0.2475, 0.7342], ["N", 0.0561, 0.0338, 0.8538], ["Hf", 0.8991, 0.3738, 0.8131], ["O", 0.2661, 0.2551, 0.7812], ["O", 0.0736, 0.8963, 0.7849], ["N", 0.5579, 0.407, 0.908], ["O", 0.1483, 0.3395, 0.9621], ["O", 0.6002, 0.4462, 0.7856], ["O", 0.9139, 0.7051, 0.8417], ["Sc", 0.309, 0.4048, 0.9316], ["N", 0.16, 0.3422, 0.6656], ["O", 0.5099, 0.5127, 0.6672], ["O", 0.906, 0.0606, 0.7792], ["O", 0.0085, 0.0141, 0.6655], ["N", 0.7354, 0.8207, 0.9026], ["O", 0.0629, 0.8846, 0.9038], ["O", 0.6699, 0.3438, 0.9647], ["N", 0.0989, 0.3425, 0.7216], ["O", 0.9068, 0.4817, 0.7211], ["Hf", 0.2429, 0.0393, 0.8725], ["O", 0.9534, 0.4961, 0.9002], ["N", 0.6052, 0.9706, 0.8457], ["Hf", 0.5632, 0.2887, 0.8172], ["O", 0.6635, 0.3283, 0.6656], ["O", 0.6628, 0.8281, 0.6651], ["O", 0.8307, 0.666, 0.9605], ["N", 0.7299, 0.3171, 0.845], ["O", 0.4529, 0.5851, 0.9003], ["O", 0.9216, 0.2268, 0.8408], ["Hf", 0.917, 0.899, 0.7531], ["O", 0.6402, 0.5049, 0.7227], ["Sc", 0.1653, 0.0288, 0.9393], ["Sc", 0.7378, 0.6314, 0.8134], ["N", 0.1679, 0.8465, 0.9592], ["N", 0.8959, 0.1497, 0.9015], ["Sc", 0.7484, 0.4401, 0.752], ["O", 0.3414, 0.6953, 0.9615], ["O", 0.0747, 0.3903, 0.7899], ["O", 0.5016, 0.0261, 0.9635], ["O", 0.8881, 0.5552, 0.7912], ["O", 0.828, 0.643, 0.9024], ["O", 0.8201, 0.6608, 0.6652], ["Hf", 0.6729, 0.9928, 0.6959], ["O", 0.9946, 0.5122, 0.9606], ["O", 0.8256, 0.1596, 0.6655], ["Sc", 0.3319, 0.8273, 0.6892], ["O", 0.7109, 0.7849, 0.8422], ["Sc", 0.455, 0.4503, 0.7537], ["Hf", 0.1539, 0.177, 0.6922], ["N", 0.3734, 0.2067, 0.8435], ["Hf", 0.2401, 0.0822, 0.8035], ["Hf", 0.5613, 0.7923, 0.8742], ["Sc", 0.1687, 0.5712, 0.878], ["Hf", 0.8935, 0.8354, 0.8721], ["Hf", 0.4268, 0.9048, 0.8182], ["O", 0.5117, 0.9861, 0.6645], ["O", 0.7146, 0.2606, 0.908], ["Hf", 0.3659, 0.8618, 0.9346], ["O", 0.7612, 0.891, 0.7202], ["N", 0.1515, 0.8147, 0.6699], ["Hf", 0.6743, 0.6873, 0.7], ["O", 0.3438, 0.3393, 0.7151], ["O", 0.0711, 0.5507, 0.8362], ["O", 0.9882, 0.4969, 0.665], ["O", 0.202, 0.7281, 0.9063], ["O", 0.3398, 0.191, 0.9624], ["N", 0.4847, 0.6332, 0.7245], ["O", 0.3612, 0.7004, 0.8485], ["Sc", 0.516, 0.3228, 0.6944], ["O", 0.3561, 0.0399, 0.9115], ["O", 0.2377, 0.2213, 0.9007], ["Sc", 0.5308, 0.2262, 0.9337], ["Hf", 0.9735, 0.6592, 0.6921], ["Sc", 0.4242, 0.398, 0.8702], ["Hf", 0.6533, 0.6321, 0.9289], ["Sc", 0.0819, 0.2372, 0.7617], ["O", 0.2396, 0.4087, 0.85], ["Hf", 0.2501, 0.5362, 0.8132], ["O", 0.8926, 0.7411, 0.7229], ["O", 0.3987, 0.5702, 0.7825], ["O", 0.3279, 0.1755, 0.6672], ["Sc", 0.7585, 0.9805, 0.9322], ["O", 0.6641, 0.8126, 0.9625], ["O", 0.2358, 0.9036, 0.838], ["Hf", 0.9413, 0.3281, 0.9287], ["O", 0.7312, 0.2716, 0.7825], ["O", 0.2621, 0.7244, 0.7918], ["N", 0.4317, 0.0862, 0.7931], ["O", 0.4891, 0.5097, 0.9621], ["Hf", 0.579, 0.0938, 0.7559], ["N", 0.4903, 0.9278, 0.7236], ["O", 0.3364, 0.6649, 0.6642], ["Hf", 0.0661, 0.2181, 0.871], ["O", 0.9911, 0.0071, 0.9614], ["O", 0.5505, 0.9154, 0.9098], ["O", 0.753, 0.7737, 0.7827]]}, "structure_after_r2scan": {"lattice_angstrom": [[9.228, 5.328, 0.0], [-9.228, 5.328, 0.0], [0.0, 0.0, 43.669]], "sites_fractional": [["Si", 0.9987, 0.4964, 0.6264], ["Si", 0.164, 0.8283, 0.6305], ["Si", 0.001, 0.9996, 0.6283], ["Si", 0.1652, 0.3321, 0.6274], ["Si", 0.3336, 0.6625, 0.6264], ["Si", 0.3327, 0.1653, 0.6285], ["Si", 0.5005, 0.4992, 0.629], ["Si", 0.6659, 0.8291, 0.6271], ["Si", 0.5028, 0.9967, 0.6273], ["Si", 0.6666, 0.3304, 0.6281], ["Si", 0.8311, 0.6634, 0.6265], ["Si", 0.8322, 0.1631, 0.6269], ["C", 0.1664, 0.6643, 0.6135], ["C", 0.333, 0.9971, 0.6152], ["C", 0.1672, 0.1651, 0.6132], ["C", 0.3345, 0.4975, 0.6131], ["C", 0.5002, 0.83, 0.6127], ["C", 0.4997, 0.3321, 0.6142], ["C", 0.6656, 0.6637, 0.6132], ["C", 0.8328, 0.9969, 0.6135], ["C", 0.6666, 0.1645, 0.6131], ["C", 0.8325, 0.4979, 0.613], ["C", 0.9996, 0.8313, 0.6142], ["C", 0.9977, 0.3301, 0.6128], ["Si", 0.1665, 0.6665, 0.5702], ["Si", 0.3328, 0.9992, 0.5708], ["Si", 0.167, 0.1665, 0.5701], ["Si", 0.3338, 0.4993, 0.57], ["Si", 0.5001, 0.8327, 0.5697], ["Si", 0.4996, 0.3332, 0.5705], ["Si", 0.6661, 0.6659, 0.5699], ["Si", 0.8333, 0.9994, 0.5701], ["Si", 0.6665, 0.1663, 0.5699], ["Si", 0.833, 0.4995, 0.5698], ["Si", 0.0004, 0.8332, 0.5705], ["Si", 0.9994, 0.3326, 0.5697], ["C", 0.1667, 0.5, 0.5556], ["C", 0.3333, 0.8333, 0.5556], ["C", 0.1667, 1.0, 0.5556], ["C", 0.3333, 0.3333, 0.5556], ["C", 0.5, 0.6667, 0.5556], ["C", 0.5, 0.1667, 0.5556], ["C", 0.6667, 0.5, 0.5556], ["C", 0.8333, 0.8333, 0.5556], ["C", 0.6667, 1.0, 0.5556], ["C", 0.8333, 0.3333, 0.5556], ["C", 0.0, 0.6667, 0.5556], ["C", 0.0, 0.1667, 0.5556], ["Si", 0.1667, 0.5, 0.5122], ["Si", 0.3333, 0.8333, 0.5122], ["Si", 0.1667, 1.0, 0.5122], ["Si", 0.3333, 0.3333, 0.5122], ["Si", 0.5, 0.6667, 0.5122], ["Si", 0.5, 0.1667, 0.5122], ["Si", 0.6667, 0.5, 0.5122], ["Si", 0.8333, 0.8333, 0.5122], ["Si", 0.6667, 1.0, 0.5122], ["Si", 0.8333, 0.3333, 0.5122], ["Si", 0.0, 0.6667, 0.5122], ["Si", 0.0, 0.1667, 0.5122], ["C", 0.1667, 0.6667, 0.4978], ["C", 0.3333, 0.0, 0.4978], ["C", 0.1667, 0.1667, 0.4978], ["C", 0.3333, 0.5, 0.4978], ["C", 0.5, 0.8333, 0.4978], ["C", 0.5, 0.3333, 0.4978], ["C", 0.6667, 0.6667, 0.4978], ["C", 0.8333, 0.0, 0.4978], ["C", 0.6667, 0.1667, 0.4978], ["C", 0.8333, 0.5, 0.4978], ["C", 0.0, 0.8333, 0.4978], ["C", 0.0, 0.3333, 0.4978], ["Si", 0.1667, 0.6667, 0.4546], ["Si", 0.3333, 0.0, 0.4546], ["Si", 0.1667, 0.1667, 0.4546], ["Si", 0.3333, 0.5, 0.4546], ["Si", 0.5, 0.8333, 0.4546], ["Si", 0.5, 0.3333, 0.4546], ["Si", 0.6667, 0.6667, 0.4546], ["Si", 0.8333, 0.0, 0.4546], ["Si", 0.6667, 0.1667, 0.4546], ["Si", 0.8333, 0.5, 0.4546], ["Si", 0.0, 0.8333, 0.4546], ["Si", 0.0, 0.3333, 0.4546], ["C", 1.0, 0.5, 0.4403], ["C", 0.1667, 0.8333, 0.4403], ["C", 0.0, 0.0, 0.4403], ["C", 0.1667, 0.3333, 0.4403], ["C", 0.3333, 0.6667, 0.4403], ["C", 0.3333, 0.1667, 0.4403], ["C", 0.5, 0.5, 0.4403], ["C", 0.6667, 0.8333, 0.4403], ["C", 0.5, 1.0, 0.4403], ["C", 0.6667, 0.3333, 0.4403], ["C", 0.8333, 0.6667, 0.4403], ["C", 0.8333, 0.1667, 0.4403], ["Si", 1.0, 0.5, 0.3969], ["Si", 0.1667, 0.8333, 0.3969], ["Si", 0.0, 0.0, 0.3969], ["Si", 0.1667, 0.3333, 0.3969], ["Si", 0.3333, 0.6667, 0.3969], ["Si", 0.3333, 0.1667, 0.3969], ["Si", 0.5, 0.5, 0.3969], ["Si", 0.6667, 0.8333, 0.3969], ["Si", 0.5, 1.0, 0.3969], ["Si", 0.6667, 0.3333, 0.3969], ["Si", 0.8333, 0.6667, 0.3969], ["Si", 0.8333, 0.1667, 0.3969], ["C", 0.1667, 0.6667, 0.3825], ["C", 0.3333, 0.0, 0.3825], ["C", 0.1667, 0.1667, 0.3825], ["C", 0.3333, 0.5, 0.3825], ["C", 0.5, 0.8333, 0.3825], ["C", 0.5, 0.3333, 0.3825], ["C", 0.6667, 0.6667, 0.3825], ["C", 0.8333, 0.0, 0.3825], ["C", 0.6667, 0.1667, 0.3825], ["C", 0.8333, 0.5, 0.3825], ["C", 0.0, 0.8333, 0.3825], ["C", 0.0, 0.3333, 0.3825], ["H", 0.1667, 0.6667, 0.358], ["H", 0.3333, 0.0, 0.358], ["H", 0.1667, 0.1667, 0.358], ["H", 0.3333, 0.5, 0.358], ["H", 0.5, 0.8333, 0.358], ["H", 0.5, 0.3333, 0.358], ["H", 0.6667, 0.6667, 0.358], ["H", 0.8333, 0.0, 0.358], ["H", 0.6667, 0.1667, 0.358], ["H", 0.8333, 0.5, 0.358], ["H", 0.0, 0.8333, 0.358], ["H", 0.0, 0.3333, 0.358], ["Si", 0.0005, 0.5037, 0.0], ["Si", 0.1669, 0.8355, 0.9988], ["Si", 0.9973, 0.0012, 0.9992], ["Si", 0.1634, 0.335, 0.9997], ["Si", 0.3348, 0.6717, 0.9993], ["Si", 0.3349, 0.1734, 0.0002], ["Si", 0.4988, 0.502, 0.0004], ["Si", 0.6657, 0.8297, 1.0], ["Si", 0.5021, 0.0062, 0.0009], ["Si", 0.6689, 0.3371, 0.0008], ["Si", 0.834, 0.6673, 0.9993], ["Si", 0.8316, 0.1672, 0.0004], ["C", 0.1673, 0.6691, 0.014], ["C", 0.333, 0.0039, 0.0139], ["C", 0.1654, 0.1689, 0.0137], ["C", 0.3317, 0.5022, 0.0136], ["C", 0.5017, 0.8367, 0.014], ["C", 0.5006, 0.3368, 0.0146], ["C", 0.6671, 0.6655, 0.0144], ["C", 0.8314, 0.9999, 0.0139], ["C", 0.668, 0.1696, 0.015], ["C", 0.8354, 0.5035, 0.0145], ["C", 0.9995, 0.835, 0.0135], ["C", 0.9985, 0.3354, 0.014], ["Si", 0.1667, 0.6671, 0.0573], ["Si", 0.3328, 0.0005, 0.0574], ["Si", 0.1664, 0.1669, 0.0573], ["Si", 0.3328, 0.5003, 0.0573], ["Si", 0.5004, 0.8339, 0.0574], ["Si", 0.4999, 0.3338, 0.0577], ["Si", 0.667, 0.6661, 0.0576], ["Si", 0.8328, 0.9997, 0.0574], ["Si", 0.667, 0.1669, 0.0579], ["Si", 0.8339, 0.5009, 0.0576], ["Si", 0.9998, 0.8334, 0.0571], ["Si", 0.9997, 0.3338, 0.0575], ["C", 0.1667, 0.5, 0.0719], ["C", 0.3333, 0.8333, 0.0719], ["C", 0.1667, 1.0, 0.0719], ["C", 0.3333, 0.3333, 0.0719], ["C", 0.5, 0.6667, 0.0719], ["C", 0.5, 0.1667, 0.0719], ["C", 0.6667, 0.5, 0.0719], ["C", 0.8333, 0.8333, 0.0719], ["C", 0.6667, 1.0, 0.0719], ["C", 0.8333, 0.3333, 0.0719], ["C", 0.0, 0.6667, 0.0719], ["C", 0.0, 0.1667, 0.0719], ["Si", 0.1667, 0.5, 0.1153], ["Si", 0.3333, 0.8333, 0.1153], ["Si", 0.1667, 1.0, 0.1153], ["Si", 0.3333, 0.3333, 0.1153], ["Si", 0.5, 0.6667, 0.1153], ["Si", 0.5, 0.1667, 0.1153], ["Si", 0.6667, 0.5, 0.1153], ["Si", 0.8333, 0.8333, 0.1153], ["Si", 0.6667, 1.0, 0.1153], ["Si", 0.8333, 0.3333, 0.1153], ["Si", 0.0, 0.6667, 0.1153], ["Si", 0.0, 0.1667, 0.1153], ["C", 0.1667, 0.6667, 0.1298], ["C", 0.3333, 0.0, 0.1298], ["C", 0.1667, 0.1667, 0.1298], ["C", 0.3333, 0.5, 0.1298], ["C", 0.5, 0.8333, 0.1298], ["C", 0.5, 0.3333, 0.1298], ["C", 0.6667, 0.6667, 0.1298], ["C", 0.8333, 0.0, 0.1298], ["C", 0.6667, 0.1667, 0.1298], ["C", 0.8333, 0.5, 0.1298], ["C", 0.0, 0.8333, 0.1298], ["C", 0.0, 0.3333, 0.1298], ["Si", 0.1667, 0.6667, 0.173], ["Si", 0.3333, 0.0, 0.173], ["Si", 0.1667, 0.1667, 0.173], ["Si", 0.3333, 0.5, 0.173], ["Si", 0.5, 0.8333, 0.173], ["Si", 0.5, 0.3333, 0.173], ["Si", 0.6667, 0.6667, 0.173], ["Si", 0.8333, 0.0, 0.173], ["Si", 0.6667, 0.1667, 0.173], ["Si", 0.8333, 0.5, 0.173], ["Si", 0.0, 0.8333, 0.173], ["Si", 0.0, 0.3333, 0.173], ["C", 1.0, 0.5, 0.1873], ["C", 0.1667, 0.8333, 0.1873], ["C", 0.0, 0.0, 0.1873], ["C", 0.1667, 0.3333, 0.1873], ["C", 0.3333, 0.6667, 0.1873], ["C", 0.3333, 0.1667, 0.1873], ["C", 0.5, 0.5, 0.1873], ["C", 0.6667, 0.8333, 0.1873], ["C", 0.5, 1.0, 0.1873], ["C", 0.6667, 0.3333, 0.1873], ["C", 0.8333, 0.6667, 0.1873], ["C", 0.8333, 0.1667, 0.1873], ["Si", 1.0, 0.5, 0.2306], ["Si", 0.1667, 0.8333, 0.2306], ["Si", 0.0, 0.0, 0.2306], ["Si", 0.1667, 0.3333, 0.2306], ["Si", 0.3333, 0.6667, 0.2306], ["Si", 0.3333, 0.1667, 0.2306], ["Si", 0.5, 0.5, 0.2306], ["Si", 0.6667, 0.8333, 0.2306], ["Si", 0.5, 1.0, 0.2306], ["Si", 0.6667, 0.3333, 0.2306], ["Si", 0.8333, 0.6667, 0.2306], ["Si", 0.8333, 0.1667, 0.2306], ["C", 0.1667, 0.6667, 0.2451], ["C", 0.3333, 0.0, 0.2451], ["C", 0.1667, 0.1667, 0.2451], ["C", 0.3333, 0.5, 0.2451], ["C", 0.5, 0.8333, 0.2451], ["C", 0.5, 0.3333, 0.2451], ["C", 0.6667, 0.6667, 0.2451], ["C", 0.8333, 0.0, 0.2451], ["C", 0.6667, 0.1667, 0.2451], ["C", 0.8333, 0.5, 0.2451], ["C", 0.0, 0.8333, 0.2451], ["C", 0.0, 0.3333, 0.2451], ["H", 0.1667, 0.6667, 0.2696], ["H", 0.3333, 0.0, 0.2696], ["H", 0.1667, 0.1667, 0.2696], ["H", 0.3333, 0.5, 0.2696], ["H", 0.5, 0.8333, 0.2696], ["H", 0.5, 0.3333, 0.2696], ["H", 0.6667, 0.6667, 0.2696], ["H", 0.8333, 0.0, 0.2696], ["H", 0.6667, 0.1667, 0.2696], ["H", 0.8333, 0.5, 0.2696], ["H", 0.0, 0.8333, 0.2696], ["H", 0.0, 0.3333, 0.2696], ["O", 0.7802, 0.1623, 0.7237], ["O", 0.8357, 0.1667, 0.9624], ["Hf", 0.4246, 0.7352, 0.7527], ["Sc", 0.0773, 0.7172, 0.8103], ["Hf", 0.3023, 0.5016, 0.698], ["O", 0.6162, 0.4681, 0.8472], ["Sc", 0.7459, 0.9269, 0.8077], ["O", 0.1613, 0.4023, 0.9057], ["Sc", 0.746, 0.1433, 0.8698], ["Hf", 0.0102, 0.6669, 0.93], ["Hf", 0.7348, 0.4218, 0.8841], ["Hf", 0.9457, 0.3258, 0.6977], ["O", 0.2549, 0.6533, 0.7207], ["O", 0.0859, 0.0655, 0.7322], ["N", 0.5694, 0.9027, 0.7834], ["O", 0.564, 0.2379, 0.7342], ["N", 0.0592, 0.0205, 0.8534], ["Hf", 0.9092, 0.3644, 0.8134], ["O", 0.2758, 0.2444, 0.7804], ["O", 0.0845, 0.8867, 0.7839], ["N", 0.5531, 0.3981, 0.9089], ["O", 0.154, 0.3371, 0.9616], ["O", 0.6088, 0.4361, 0.7857], ["O", 0.9224, 0.6953, 0.8416], ["Sc", 0.3256, 0.3887, 0.9313], ["N", 0.1563, 0.3366, 0.6662], ["O", 0.5077, 0.5096, 0.6673], ["O", 0.9142, 0.0517, 0.7792], ["O", 0.0108, 0.0119, 0.6655], ["N", 0.744, 0.8146, 0.9031], ["O", 0.0654, 0.8711, 0.9036], ["O", 0.6707, 0.3384, 0.9642], ["N", 0.1098, 0.3363, 0.7217], ["O", 0.9149, 0.4751, 0.7206], ["Hf", 0.2473, 0.0274, 0.8722], ["O", 0.9538, 0.4723, 0.9023], ["N", 0.6137, 0.9596, 0.8458], ["Hf", 0.5719, 0.2786, 0.8172], ["O", 0.6655, 0.3273, 0.6651], ["O", 0.6665, 0.8233, 0.6652], ["O", 0.8347, 0.6612, 0.9607], ["N", 0.7406, 0.3106, 0.8447], ["O", 0.4598, 0.5777, 0.9], ["O", 0.9259, 0.2107, 0.84], ["Hf", 0.9246, 0.891, 0.7532], ["O", 0.6466, 0.4958, 0.7225], ["Sc", 0.1649, 0.0162, 0.9387], ["Sc", 0.7454, 0.6207, 0.8138], ["N", 0.1692, 0.8369, 0.9591], ["N", 0.9056, 0.1493, 0.9021], ["Sc", 0.7588, 0.4333, 0.752], ["O", 0.3429, 0.69, 0.962], ["O", 0.085, 0.3808, 0.79], ["O", 0.5029, 0.0185, 0.9632], ["O", 0.8976, 0.5467, 0.791], ["O", 0.83, 0.6273, 0.9026], ["O", 0.8229, 0.6552, 0.665], ["Hf", 0.6804, 0.988, 0.6956], ["O", 0.9997, 0.5063, 0.9615], ["O", 0.8272, 0.157, 0.6651], ["Sc", 0.3373, 0.8224, 0.6899], ["O", 0.7142, 0.7692, 0.8426], ["Sc", 0.4635, 0.4415, 0.7539], ["Hf", 0.1588, 0.1721, 0.6922], ["N", 0.3801, 0.1956, 0.8433], ["Hf", 0.2502, 0.0725, 0.8029], ["Hf", 0.5676, 0.7804, 0.8746], ["Sc", 0.1798, 0.5611, 0.8779], ["Hf", 0.8986, 0.8233, 0.8722], ["Hf", 0.4361, 0.8949, 0.8183], ["O", 0.5141, 0.9829, 0.6648], ["O", 0.687, 0.2337, 0.9049], ["Hf", 0.3675, 0.852, 0.9346], ["O", 0.7666, 0.8828, 0.7204], ["N", 0.155, 0.8089, 0.67], ["Hf", 0.6805, 0.6811, 0.7002], ["O", 0.3513, 0.3315, 0.7149], ["O", 0.0794, 0.5403, 0.8364], ["O", 0.9882, 0.492, 0.6644], ["O", 0.2034, 0.7136, 0.9064], ["O", 0.3374, 0.1877, 0.9617], ["N", 0.4925, 0.6237, 0.7251], ["O", 0.3684, 0.6901, 0.8487], ["Sc", 0.5204, 0.3129, 0.695], ["O", 0.3549, 0.0261, 0.9117], ["O", 0.2412, 0.2049, 0.8999], ["Sc", 0.5296, 0.2135, 0.934], ["Hf", 0.9763, 0.6521, 0.6916], ["Sc", 0.4277, 0.3861, 0.8693], ["Hf", 0.6597, 0.6252, 0.9293], ["Sc", 0.0894, 0.2281, 0.7616], ["O", 0.2451, 0.3966, 0.8493], ["Hf", 0.2589, 0.5273, 0.8129], ["O", 0.896, 0.731, 0.7232], ["O", 0.4108, 0.5617, 0.7833], ["O", 0.331, 0.173, 0.6668], ["Sc", 0.7589, 0.9756, 0.9319], ["O", 0.6686, 0.8112, 0.9626], ["O", 0.2438, 0.894, 0.8375], ["Hf", 0.9773, 0.3263, 0.9317], ["O", 0.7439, 0.2651, 0.7822], ["O", 0.2716, 0.7148, 0.7918], ["N", 0.4429, 0.0768, 0.7931], ["O", 0.4939, 0.5065, 0.9624], ["Hf", 0.592, 0.0871, 0.7563], ["N", 0.5007, 0.9212, 0.7238], ["O", 0.3394, 0.6613, 0.6643], ["Hf", 0.0706, 0.2062, 0.8705], ["O", 0.9976, 0.0042, 0.9615], ["O", 0.5517, 0.9012, 0.9098], ["O", 0.7643, 0.7656, 0.7834]]}, "definitions": "The barrier for holes is the channel's valence edge less the insulator's, and that for electrons is the insulator's conduction edge less the channel's. By our own rule, the glass's valence edge passes over one filled level for every 20 anions, which in oxides usually puts it 0.2 to 0.7 eV under the highest, and with nitrogen can put it further. Its conduction edge passes over up to as many empty levels that are spread over fewer than ten atoms.", "run_times": ["r²SCAN and HSE06 on the channel's crystal (8 atoms): 8 s on 16 vCPUs (Intel Xeon).", "melt, quench and vibrations of the glass with PET-MAD, 6 runs (105 atoms): 1,985 to 2,296 s each on 4 vCPUs (AMD EPYC).", "r²SCAN relaxation of the glass in the DFT code, 6 runs (105 atoms): 165 to 854 s each on 16 vCPUs (AMD EPYC, Intel Xeon).", "levels of the glass in the DFT code, once with HSE06 and twice with dielectric-dependent PBE0, 6 runs (105 atoms): 443 to 799 s each on 16 vCPUs (AMD EPYC, Intel Xeon).", "melt and quench of the insulator on the channel with PET-MAD, 10 runs (279 atoms): 858 to 1,292 s each on 16 vCPUs (AMD EPYC, Intel Xeon).", "r²SCAN relaxation of the stack in the DFT code, 10 runs (375 atoms): 263 to 704 s each on 16 vCPUs (AMD EPYC, Intel Xeon)."]}